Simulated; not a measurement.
{"material": "amorphous Al₀.₇Ba₀.₃O₁.₃₅ on 4H-SiC", "family": "amorphous insulators on GaN and silicon carbide", "design": {"channel": "4H-SiC", "host": "Al", "guest": "Ba", "share": 0.3, "nitrogen": 0}, "what": "one periodic stack of amorphous Al₀.₇Ba₀.₃O₁.₃₅ and 4H-SiC(0001), with two interfaces", "formula": "Al30Ba13C120H24O70Si120", "method": "Quenched from the melt with the learned potential PET-MAD, and partly relaxed in r²SCAN with the channel's inner planes held. The barriers use this stack's line-up, HSE06 edges for the channel, and dielectric-dependent PBE0 edges for the vibrating glass. The channel is two mirrored halves, whose backs are capped with hydrogen and face each other across a gap.", "check_against_measurements": {"summary": "Barriers for holes were compared with 18 photoemission values from three groups, mostly of simple oxides on GaN. A change of insulator within one group's values was 0.63 eV off, against 1.03 eV for predicting no change, but among the metal oxides alone it was hardly better than predicting no change. Barriers for electrons failed the same check (1.6 eV off, no better than no change), and oxynitrides, the interface's own dipole and the other properties are unchecked.", "properties": {"barrier for holes": {"bar": "missed, with an error in a change of 0.63 eV, where 0.5 was allowed and predicting no change gives 1.03", "least_change_taken_as_resolved": "0.65 eV"}}, "failed": {"barrier for electrons": "an error in a change of 1.63 eV, against a bar of 0.50 and 1.60 for predicting no change"}}, "known_limit": "Against 12 measured cases on GaN and SiC, ten of this method's conduction edges were within about 0.8 eV, as often high as low. MgO's was about 3 eV too low, and that of an oxide of Al and Ti 1.5 eV too high. So a change in the barrier for electrons between insulators was no better than predicting none.", "caveats": ["By our own rule, a cell is partly crystallised if its cations' strongest Bragg peak is over half a perfect crystal's. Glassy ones have 0.15 to 0.4 of it, and some lie between.", "The hybrid's gaps of these glasses can miss those of real films by about 2 eV either way. Silica's is 9.9 eV against a measured 8.9 (Afanas'ev and Stesmans, 2000), and MgO's barriers on GaN are 2.3 eV for holes and 0.1 for electrons, against a measured 1.2 and 2.8 (Supardan and colleagues, 2019)."], "against_photoemission": "This very pair wasn't compared. In the check's Al₂O₃ on 4H-SiC, the insulator's conduction edge over the channel's valence edge is 0.82 eV below one group's measured value, and the barrier for holes is 0.71 eV above one group's measured value. This design may miss by another amount.", "quench_ps": 13.8, "partly_crystallised": false, "strongest_bragg_peak_of_the_cations": 0.185, "barriers_ev": {"electrons": 0.976, "holes": 2.523}, "r2scan_gap_at_one_k_point_ev": 2.858, "largest_force_left_ev_angstrom": 0.074, "structure_from_learned_potential": {"lattice_angstrom": [[9.228, 5.328, 0.0], [-9.228, 5.328, 0.0], [0.0, 0.0, 46.962]], "sites_fractional": [["Si", 0.0004, 0.5029, 0.5847], ["Si", 0.1631, 0.8335, 0.5842], ["Si", 0.0045, 0.009, 0.5852], ["Si", 0.1631, 0.3366, 0.5854], ["Si", 0.3352, 0.6766, 0.5841], ["Si", 0.3328, 0.1702, 0.5837], ["Si", 0.4961, 0.5019, 0.5844], ["Si", 0.669, 0.8354, 0.5817], ["Si", 0.498, 0.0023, 0.5808], ["Si", 0.6659, 0.3328, 0.5827], ["Si", 0.8299, 0.6651, 0.5828], ["Si", 0.8293, 0.1652, 0.5848], ["C", 0.1655, 0.6687, 0.5702], ["C", 0.329, 0.001, 0.5704], ["C", 0.1678, 0.1727, 0.5705], ["C", 0.3312, 0.5036, 0.5719], ["C", 0.502, 0.8363, 0.5688], ["C", 0.4993, 0.3364, 0.5704], ["C", 0.6644, 0.6652, 0.5704], ["C", 0.8368, 0.0037, 0.5702], ["C", 0.667, 0.169, 0.5693], ["C", 0.8335, 0.5012, 0.5701], ["C", 0.9965, 0.8359, 0.5714], ["C", 0.9967, 0.3342, 0.5718], ["Si", 0.1664, 0.6669, 0.5302], ["Si", 0.332, 0.9998, 0.5299], ["Si", 0.1666, 0.1679, 0.5303], ["Si", 0.3327, 0.5003, 0.5306], ["Si", 0.5001, 0.8336, 0.5293], ["Si", 0.4996, 0.3339, 0.53], ["Si", 0.6662, 0.6659, 0.5298], ["Si", 0.8345, 0.0012, 0.5301], ["Si", 0.6673, 0.1673, 0.5296], ["Si", 0.8338, 0.5003, 0.5299], ["Si", 0.9992, 0.8339, 0.5304], ["Si", 0.9993, 0.3333, 0.5307], ["C", 0.1667, 0.5, 0.5166], ["C", 0.3333, 0.8333, 0.5166], ["C", 0.1667, 1.0, 0.5166], ["C", 0.3333, 0.3333, 0.5166], ["C", 0.5, 0.6667, 0.5166], ["C", 0.5, 0.1667, 0.5166], ["C", 0.6667, 0.5, 0.5166], ["C", 0.8333, 0.8333, 0.5166], ["C", 0.6667, 1.0, 0.5166], ["C", 0.8333, 0.3333, 0.5166], ["C", 0.0, 0.6667, 0.5166], ["C", 0.0, 0.1667, 0.5166], ["Si", 0.1667, 0.5, 0.4763], ["Si", 0.3333, 0.8333, 0.4763], ["Si", 0.1667, 1.0, 0.4763], ["Si", 0.3333, 0.3333, 0.4763], ["Si", 0.5, 0.6667, 0.4763], ["Si", 0.5, 0.1667, 0.4763], ["Si", 0.6667, 0.5, 0.4763], ["Si", 0.8333, 0.8333, 0.4763], ["Si", 0.6667, 1.0, 0.4763], ["Si", 0.8333, 0.3333, 0.4763], ["Si", 0.0, 0.6667, 0.4763], ["Si", 0.0, 0.1667, 0.4763], ["C", 0.1667, 0.6667, 0.4629], ["C", 0.3333, 0.0, 0.4629], ["C", 0.1667, 0.1667, 0.4629], ["C", 0.3333, 0.5, 0.4629], ["C", 0.5, 0.8333, 0.4629], ["C", 0.5, 0.3333, 0.4629], ["C", 0.6667, 0.6667, 0.4629], ["C", 0.8333, 0.0, 0.4629], ["C", 0.6667, 0.1667, 0.4629], ["C", 0.8333, 0.5, 0.4629], ["C", 0.0, 0.8333, 0.4629], ["C", 0.0, 0.3333, 0.4629], ["Si", 0.1667, 0.6667, 0.4227], ["Si", 0.3333, 0.0, 0.4227], ["Si", 0.1667, 0.1667, 0.4227], ["Si", 0.3333, 0.5, 0.4227], ["Si", 0.5, 0.8333, 0.4227], ["Si", 0.5, 0.3333, 0.4227], ["Si", 0.6667, 0.6667, 0.4227], ["Si", 0.8333, 0.0, 0.4227], ["Si", 0.6667, 0.1667, 0.4227], ["Si", 0.8333, 0.5, 0.4227], ["Si", 0.0, 0.8333, 0.4227], ["Si", 0.0, 0.3333, 0.4227], ["C", 1.0, 0.5, 0.4094], ["C", 0.1667, 0.8333, 0.4094], ["C", 0.0, 0.0, 0.4094], ["C", 0.1667, 0.3333, 0.4094], ["C", 0.3333, 0.6667, 0.4094], ["C", 0.3333, 0.1667, 0.4094], ["C", 0.5, 0.5, 0.4094], ["C", 0.6667, 0.8333, 0.4094], ["C", 0.5, 1.0, 0.4094], ["C", 0.6667, 0.3333, 0.4094], ["C", 0.8333, 0.6667, 0.4094], ["C", 0.8333, 0.1667, 0.4094], ["Si", 1.0, 0.5, 0.3691], ["Si", 0.1667, 0.8333, 0.3691], ["Si", 0.0, 0.0, 0.3691], ["Si", 0.1667, 0.3333, 0.3691], ["Si", 0.3333, 0.6667, 0.3691], ["Si", 0.3333, 0.1667, 0.3691], ["Si", 0.5, 0.5, 0.3691], ["Si", 0.6667, 0.8333, 0.3691], ["Si", 0.5, 1.0, 0.3691], ["Si", 0.6667, 0.3333, 0.3691], ["Si", 0.8333, 0.6667, 0.3691], ["Si", 0.8333, 0.1667, 0.3691], ["C", 0.1667, 0.6667, 0.3557], ["C", 0.3333, 0.0, 0.3557], ["C", 0.1667, 0.1667, 0.3557], ["C", 0.3333, 0.5, 0.3557], ["C", 0.5, 0.8333, 0.3557], ["C", 0.5, 0.3333, 0.3557], ["C", 0.6667, 0.6667, 0.3557], ["C", 0.8333, 0.0, 0.3557], ["C", 0.6667, 0.1667, 0.3557], ["C", 0.8333, 0.5, 0.3557], ["C", 0.0, 0.8333, 0.3557], ["C", 0.0, 0.3333, 0.3557], ["H", 0.1667, 0.6667, 0.3329], ["H", 0.3333, 0.0, 0.3329], ["H", 0.1667, 0.1667, 0.3329], ["H", 0.3333, 0.5, 0.3329], ["H", 0.5, 0.8333, 0.3329], ["H", 0.5, 0.3333, 0.3329], ["H", 0.6667, 0.6667, 0.3329], ["H", 0.8333, 0.0, 0.3329], ["H", 0.6667, 0.1667, 0.3329], ["H", 0.8333, 0.5, 0.3329], ["H", 0.0, 0.8333, 0.3329], ["H", 0.0, 0.3333, 0.3329], ["Si", 0.0017, 0.5022, 0.001], ["Si", 0.1686, 0.8386, 0.0005], ["Si", 0.0028, 0.0046, 0.9994], ["Si", 0.1659, 0.3362, 0.0008], ["Si", 0.3339, 0.6711, 0.0011], ["Si", 0.3348, 0.1706, 0.0003], ["Si", 0.5054, 0.5067, 0.998], ["Si", 0.6704, 0.8353, 0.9993], ["Si", 0.5001, 0.0035, 0.9997], ["Si", 0.6624, 0.3316, 0.9985], ["Si", 0.8341, 0.6668, 0.9997], ["Si", 0.8378, 0.1692, 0.9995], ["C", 0.1679, 0.6709, 0.0141], ["C", 0.3356, 0.004, 0.0139], ["C", 0.168, 0.1704, 0.0133], ["C", 0.3352, 0.5035, 0.0122], ["C", 0.502, 0.837, 0.0123], ["C", 0.5005, 0.3378, 0.0128], ["C", 0.6686, 0.6694, 0.0137], ["C", 0.8355, 0.0019, 0.013], ["C", 0.6681, 0.1675, 0.0122], ["C", 0.8321, 0.4984, 0.0125], ["C", 0.0013, 0.8366, 0.0126], ["C", 0.001, 0.3356, 0.0143], ["Si", 0.1668, 0.6675, 0.054], ["Si", 0.334, 0.0008, 0.0538], ["Si", 0.1667, 0.1672, 0.0537], ["Si", 0.3339, 0.5005, 0.0533], ["Si", 0.5005, 0.8342, 0.0534], ["Si", 0.5004, 0.3346, 0.0532], ["Si", 0.667, 0.6669, 0.0534], ["Si", 0.8338, 0.0, 0.0533], ["Si", 0.6668, 0.1668, 0.0531], ["Si", 0.8325, 0.4992, 0.0532], ["Si", 0.9999, 0.8341, 0.0533], ["Si", 0.9999, 0.3334, 0.054], ["C", 0.1667, 0.5, 0.0669], ["C", 0.3333, 0.8333, 0.0669], ["C", 0.1667, 1.0, 0.0669], ["C", 0.3333, 0.3333, 0.0669], ["C", 0.5, 0.6667, 0.0669], ["C", 0.5, 0.1667, 0.0669], ["C", 0.6667, 0.5, 0.0669], ["C", 0.8333, 0.8333, 0.0669], ["C", 0.6667, 1.0, 0.0669], ["C", 0.8333, 0.3333, 0.0669], ["C", 0.0, 0.6667, 0.0669], ["C", 0.0, 0.1667, 0.0669], ["Si", 0.1667, 0.5, 0.1072], ["Si", 0.3333, 0.8333, 0.1072], ["Si", 0.1667, 1.0, 0.1072], ["Si", 0.3333, 0.3333, 0.1072], ["Si", 0.5, 0.6667, 0.1072], ["Si", 0.5, 0.1667, 0.1072], ["Si", 0.6667, 0.5, 0.1072], ["Si", 0.8333, 0.8333, 0.1072], ["Si", 0.6667, 1.0, 0.1072], ["Si", 0.8333, 0.3333, 0.1072], ["Si", 0.0, 0.6667, 0.1072], ["Si", 0.0, 0.1667, 0.1072], ["C", 0.1667, 0.6667, 0.1207], ["C", 0.3333, 0.0, 0.1207], ["C", 0.1667, 0.1667, 0.1207], ["C", 0.3333, 0.5, 0.1207], ["C", 0.5, 0.8333, 0.1207], ["C", 0.5, 0.3333, 0.1207], ["C", 0.6667, 0.6667, 0.1207], ["C", 0.8333, 0.0, 0.1207], ["C", 0.6667, 0.1667, 0.1207], ["C", 0.8333, 0.5, 0.1207], ["C", 0.0, 0.8333, 0.1207], ["C", 0.0, 0.3333, 0.1207], ["Si", 0.1667, 0.6667, 0.1609], ["Si", 0.3333, 0.0, 0.1609], ["Si", 0.1667, 0.1667, 0.1609], ["Si", 0.3333, 0.5, 0.1609], ["Si", 0.5, 0.8333, 0.1609], ["Si", 0.5, 0.3333, 0.1609], ["Si", 0.6667, 0.6667, 0.1609], ["Si", 0.8333, 0.0, 0.1609], ["Si", 0.6667, 0.1667, 0.1609], ["Si", 0.8333, 0.5, 0.1609], ["Si", 0.0, 0.8333, 0.1609], ["Si", 0.0, 0.3333, 0.1609], ["C", 1.0, 0.5, 0.1741], ["C", 0.1667, 0.8333, 0.1741], ["C", 0.0, 0.0, 0.1741], ["C", 0.1667, 0.3333, 0.1741], ["C", 0.3333, 0.6667, 0.1741], ["C", 0.3333, 0.1667, 0.1741], ["C", 0.5, 0.5, 0.1741], ["C", 0.6667, 0.8333, 0.1741], ["C", 0.5, 1.0, 0.1741], ["C", 0.6667, 0.3333, 0.1741], ["C", 0.8333, 0.6667, 0.1741], ["C", 0.8333, 0.1667, 0.1741], ["Si", 1.0, 0.5, 0.2145], ["Si", 0.1667, 0.8333, 0.2145], ["Si", 0.0, 0.0, 0.2145], ["Si", 0.1667, 0.3333, 0.2145], ["Si", 0.3333, 0.6667, 0.2145], ["Si", 0.3333, 0.1667, 0.2145], ["Si", 0.5, 0.5, 0.2145], ["Si", 0.6667, 0.8333, 0.2145], ["Si", 0.5, 1.0, 0.2145], ["Si", 0.6667, 0.3333, 0.2145], ["Si", 0.8333, 0.6667, 0.2145], ["Si", 0.8333, 0.1667, 0.2145], ["C", 0.1667, 0.6667, 0.2279], ["C", 0.3333, 0.0, 0.2279], ["C", 0.1667, 0.1667, 0.2279], ["C", 0.3333, 0.5, 0.2279], ["C", 0.5, 0.8333, 0.2279], ["C", 0.5, 0.3333, 0.2279], ["C", 0.6667, 0.6667, 0.2279], ["C", 0.8333, 0.0, 0.2279], ["C", 0.6667, 0.1667, 0.2279], ["C", 0.8333, 0.5, 0.2279], ["C", 0.0, 0.8333, 0.2279], ["C", 0.0, 0.3333, 0.2279], ["H", 0.1667, 0.6667, 0.2507], ["H", 0.3333, 0.0, 0.2507], ["H", 0.1667, 0.1667, 0.2507], ["H", 0.3333, 0.5, 0.2507], ["H", 0.5, 0.8333, 0.2507], ["H", 0.5, 0.3333, 0.2507], ["H", 0.6667, 0.6667, 0.2507], ["H", 0.8333, 0.0, 0.2507], ["H", 0.6667, 0.1667, 0.2507], ["H", 0.8333, 0.5, 0.2507], ["H", 0.0, 0.8333, 0.2507], ["H", 0.0, 0.3333, 0.2507], ["O", 0.3437, 0.7009, 0.6178], ["Ba", 0.6555, 0.9645, 0.9111], ["O", 0.8045, 0.1397, 0.6194], ["Al", 0.4512, 0.4996, 0.6609], ["O", 0.5504, 0.0502, 0.7446], ["Al", 0.1652, 0.4038, 0.6556], ["O", 0.1338, 0.1659, 0.9199], ["O", 0.0289, 0.3523, 0.6804], ["O", 0.8576, 0.1721, 0.9652], ["O", 0.7382, 0.7236, 0.9145], ["O", 0.2719, 0.3161, 0.6649], ["O", 0.0965, 0.0246, 0.7578], ["Al", 0.6942, 0.0757, 0.7221], ["O", 0.263, 0.9641, 0.8627], ["O", 0.5961, 0.6682, 0.6735], ["O", 0.3207, 0.8205, 0.9126], ["Al", 0.6232, 0.6153, 0.8153], ["Al", 0.6457, 0.9808, 0.6295], ["O", 0.3979, 0.3547, 0.7668], ["O", 0.9812, 0.7132, 0.669], ["O", 0.3188, 0.6748, 0.9648], ["Ba", 0.1395, 0.2356, 0.7261], ["O", 0.5614, 0.9079, 0.6613], ["O", 0.6154, 0.0006, 0.8573], ["O", 0.246, 0.5283, 0.7624], ["Ba", 0.6093, 0.3799, 0.7218], ["O", 0.929, 0.9806, 0.819], ["O", 0.2796, 0.8916, 0.7715], ["Al", 0.2414, 0.9186, 0.8982], ["O", 0.1427, 0.4927, 0.9146], ["O", 0.4734, 0.1634, 0.7976], ["O", 0.2901, 0.8241, 0.673], ["O", 0.6629, 0.3377, 0.6176], ["Ba", 0.3531, 0.7651, 0.7262], ["Ba", 0.8623, 0.175, 0.832], ["Al", 0.6539, 0.4792, 0.6336], ["O", 0.3331, 0.162, 0.9655], ["O", 0.5218, 0.529, 0.9634], ["O", 0.8209, 0.6422, 0.62], ["Ba", 0.3153, 0.5169, 0.8775], ["O", 0.6137, 0.1954, 0.9125], ["Al", 0.8897, 0.3306, 0.703], ["Ba", 0.1632, 0.762, 0.8285], ["O", 0.6729, 0.8271, 0.9645], ["O", 0.9107, 0.7379, 0.864], ["O", 0.0002, 0.5162, 0.6197], ["O", 0.5103, 0.507, 0.6202], ["Al", 0.8621, 0.5789, 0.7851], ["O", 0.9882, 0.5207, 0.7951], ["Al", 0.6854, 0.6787, 0.9495], ["Ba", 0.1896, 0.1672, 0.8104], ["Al", 0.1513, 0.8606, 0.6791], ["O", 0.8975, 0.4923, 0.7153], ["O", 0.0231, 0.03, 0.9641], ["Ba", 0.8539, 0.415, 0.9221], ["Ba", 0.5095, 0.1714, 0.8607], ["O", 0.9652, 0.7116, 0.7587], ["O", 0.1828, 0.8499, 0.9656], ["Al", 0.5365, 0.8503, 0.8337], ["O", 0.6963, 0.437, 0.7736], ["O", 0.4753, 0.5858, 0.7273], ["O", 0.1545, 0.3318, 0.6205], ["O", 0.6389, 0.3082, 0.9642], ["Al", 0.8518, 0.8393, 0.8434], ["O", 0.3357, 0.0748, 0.9199], ["O", 0.1196, 0.8279, 0.7168], ["O", 0.9139, 0.1838, 0.9117], ["O", 0.8819, 0.2027, 0.73], ["O", 0.0274, 0.0313, 0.6201], ["Al", 0.4973, 0.1663, 0.9419], ["O", 0.8123, 0.6773, 0.809], ["Al", 0.005, 0.181, 0.9444], ["Ba", 0.8463, 0.877, 0.6608], ["O", 0.7864, 0.7016, 0.7166], ["Al", 0.1756, 0.0466, 0.9395], ["Al", 0.084, 0.4435, 0.781], ["O", 0.5691, 0.4166, 0.6663], ["Al", 0.3856, 0.7567, 0.6531], ["O", 0.1097, 0.2602, 0.8601], ["Al", 0.4172, 0.5298, 0.7625], ["Al", 0.9052, 0.8163, 0.8966], ["Al", 0.6304, 0.7148, 0.7094], ["Al", 0.9333, 0.6709, 0.7195], ["O", 0.1403, 0.8199, 0.6187], ["O", 0.5241, 0.4284, 0.8231], ["O", 0.9012, 0.9647, 0.8781], ["Al", 0.3219, 0.8343, 0.9488], ["O", 0.3316, 0.1742, 0.6185], ["O", 0.1546, 0.343, 0.965], ["O", 0.3598, 0.7114, 0.8413], ["O", 0.5065, 0.0049, 0.6152], ["O", 0.4816, 0.996, 0.9632], ["Ba", 0.4851, 0.1293, 0.6592], ["Al", 0.17, 0.5069, 0.9497], ["Al", 0.0274, 0.1477, 0.8891], ["O", 0.0382, 0.2729, 0.7899], ["O", 0.1706, 0.0281, 0.6696], ["Al", 0.9966, 0.6652, 0.6342], ["O", 0.0206, 0.5068, 0.9665], ["O", 0.6528, 0.7615, 0.8386], ["Al", 0.1307, 0.8846, 0.754], ["O", 0.3229, 0.5722, 0.6646], ["O", 0.7016, 0.2049, 0.6956], ["O", 0.6693, 0.8955, 0.7182], ["O", 0.5532, 0.6501, 0.7847], ["O", 0.0729, 0.8828, 0.9147], ["Al", 0.5265, 0.3441, 0.7905], ["Ba", 0.8078, 0.8913, 0.7702], ["Al", 0.472, 0.0163, 0.7794], ["O", 0.6745, 0.8425, 0.6163], ["O", 0.8254, 0.661, 0.9654], ["O", 0.554, 0.9389, 0.8002], ["Al", 0.1916, 0.1523, 0.6413]]}, "structure_after_r2scan": {"lattice_angstrom": [[9.228, 5.328, 0.0], [-9.228, 5.328, 0.0], [0.0, 0.0, 46.962]], "sites_fractional": [["Si", 0.0001, 0.4986, 0.5844], ["Si", 0.163, 0.8293, 0.5844], ["Si", 0.0052, 0.0056, 0.5853], ["Si", 0.1635, 0.3342, 0.5853], ["Si", 0.3358, 0.672, 0.5841], ["Si", 0.3332, 0.1657, 0.5837], ["Si", 0.4964, 0.4976, 0.5843], ["Si", 0.6699, 0.8317, 0.5815], ["Si", 0.4985, 0.9988, 0.581], ["Si", 0.6662, 0.3291, 0.5825], ["Si", 0.8303, 0.6617, 0.5828], ["Si", 0.8293, 0.1618, 0.5847], ["C", 0.1663, 0.6656, 0.5703], ["C", 0.3294, 0.9971, 0.5705], ["C", 0.1684, 0.1698, 0.5708], ["C", 0.3321, 0.5006, 0.5718], ["C", 0.5024, 0.8331, 0.5689], ["C", 0.4993, 0.3327, 0.5704], ["C", 0.6647, 0.6618, 0.5704], ["C", 0.8375, 0.0006, 0.5702], ["C", 0.6667, 0.1656, 0.5692], ["C", 0.8336, 0.4983, 0.57], ["C", 0.9969, 0.8329, 0.5715], ["C", 0.9966, 0.3308, 0.5716], ["Si", 0.1666, 0.6664, 0.5303], ["Si", 0.332, 0.999, 0.53], ["Si", 0.1667, 0.1674, 0.5304], ["Si", 0.333, 0.4998, 0.5307], ["Si", 0.5002, 0.8331, 0.5295], ["Si", 0.4994, 0.3332, 0.5301], ["Si", 0.6662, 0.6654, 0.5298], ["Si", 0.8349, 0.0008, 0.5301], ["Si", 0.6673, 0.1668, 0.5296], ["Si", 0.8337, 0.4998, 0.5299], ["Si", 0.9991, 0.8333, 0.5305], ["Si", 0.9991, 0.3326, 0.5307], ["C", 0.1667, 0.5, 0.5166], ["C", 0.3333, 0.8333, 0.5166], ["C", 0.1667, 1.0, 0.5166], ["C", 0.3333, 0.3333, 0.5166], ["C", 0.5, 0.6667, 0.5166], ["C", 0.5, 0.1667, 0.5166], ["C", 0.6667, 0.5, 0.5166], ["C", 0.8333, 0.8333, 0.5166], ["C", 0.6667, 1.0, 0.5166], ["C", 0.8333, 0.3333, 0.5166], ["C", 0.0, 0.6667, 0.5166], ["C", 0.0, 0.1667, 0.5166], ["Si", 0.1667, 0.5, 0.4763], ["Si", 0.3333, 0.8333, 0.4763], ["Si", 0.1667, 1.0, 0.4763], ["Si", 0.3333, 0.3333, 0.4763], ["Si", 0.5, 0.6667, 0.4763], ["Si", 0.5, 0.1667, 0.4763], ["Si", 0.6667, 0.5, 0.4763], ["Si", 0.8333, 0.8333, 0.4763], ["Si", 0.6667, 1.0, 0.4763], ["Si", 0.8333, 0.3333, 0.4763], ["Si", 0.0, 0.6667, 0.4763], ["Si", 0.0, 0.1667, 0.4763], ["C", 0.1667, 0.6667, 0.4629], ["C", 0.3333, 0.0, 0.4629], ["C", 0.1667, 0.1667, 0.4629], ["C", 0.3333, 0.5, 0.4629], ["C", 0.5, 0.8333, 0.4629], ["C", 0.5, 0.3333, 0.4629], ["C", 0.6667, 0.6667, 0.4629], ["C", 0.8333, 0.0, 0.4629], ["C", 0.6667, 0.1667, 0.4629], ["C", 0.8333, 0.5, 0.4629], ["C", 0.0, 0.8333, 0.4629], ["C", 0.0, 0.3333, 0.4629], ["Si", 0.1667, 0.6667, 0.4227], ["Si", 0.3333, 0.0, 0.4227], ["Si", 0.1667, 0.1667, 0.4227], ["Si", 0.3333, 0.5, 0.4227], ["Si", 0.5, 0.8333, 0.4227], ["Si", 0.5, 0.3333, 0.4227], ["Si", 0.6667, 0.6667, 0.4227], ["Si", 0.8333, 0.0, 0.4227], ["Si", 0.6667, 0.1667, 0.4227], ["Si", 0.8333, 0.5, 0.4227], ["Si", 0.0, 0.8333, 0.4227], ["Si", 0.0, 0.3333, 0.4227], ["C", 1.0, 0.5, 0.4094], ["C", 0.1667, 0.8333, 0.4094], ["C", 0.0, 0.0, 0.4094], ["C", 0.1667, 0.3333, 0.4094], ["C", 0.3333, 0.6667, 0.4094], ["C", 0.3333, 0.1667, 0.4094], ["C", 0.5, 0.5, 0.4094], ["C", 0.6667, 0.8333, 0.4094], ["C", 0.5, 1.0, 0.4094], ["C", 0.6667, 0.3333, 0.4094], ["C", 0.8333, 0.6667, 0.4094], ["C", 0.8333, 0.1667, 0.4094], ["Si", 1.0, 0.5, 0.3691], ["Si", 0.1667, 0.8333, 0.3691], ["Si", 0.0, 0.0, 0.3691], ["Si", 0.1667, 0.3333, 0.3691], ["Si", 0.3333, 0.6667, 0.3691], ["Si", 0.3333, 0.1667, 0.3691], ["Si", 0.5, 0.5, 0.3691], ["Si", 0.6667, 0.8333, 0.3691], ["Si", 0.5, 1.0, 0.3691], ["Si", 0.6667, 0.3333, 0.3691], ["Si", 0.8333, 0.6667, 0.3691], ["Si", 0.8333, 0.1667, 0.3691], ["C", 0.1667, 0.6667, 0.3557], ["C", 0.3333, 0.0, 0.3557], ["C", 0.1667, 0.1667, 0.3557], ["C", 0.3333, 0.5, 0.3557], ["C", 0.5, 0.8333, 0.3557], ["C", 0.5, 0.3333, 0.3557], ["C", 0.6667, 0.6667, 0.3557], ["C", 0.8333, 0.0, 0.3557], ["C", 0.6667, 0.1667, 0.3557], ["C", 0.8333, 0.5, 0.3557], ["C", 0.0, 0.8333, 0.3557], ["C", 0.0, 0.3333, 0.3557], ["H", 0.1667, 0.6667, 0.3329], ["H", 0.3333, 0.0, 0.3329], ["H", 0.1667, 0.1667, 0.3329], ["H", 0.3333, 0.5, 0.3329], ["H", 0.5, 0.8333, 0.3329], ["H", 0.5, 0.3333, 0.3329], ["H", 0.6667, 0.6667, 0.3329], ["H", 0.8333, 0.0, 0.3329], ["H", 0.6667, 0.1667, 0.3329], ["H", 0.8333, 0.5, 0.3329], ["H", 0.0, 0.8333, 0.3329], ["H", 0.0, 0.3333, 0.3329], ["Si", 0.0009, 0.5002, 0.0009], ["Si", 0.1669, 0.836, 0.0008], ["Si", 0.0013, 0.0023, 0.9996], ["Si", 0.1644, 0.3334, 0.0008], ["Si", 0.3322, 0.6679, 0.0012], ["Si", 0.3331, 0.1677, 0.0003], ["Si", 0.503, 0.503, 0.9985], ["Si", 0.6687, 0.8329, 0.9994], ["Si", 0.4983, 0.0005, 0.9998], ["Si", 0.6605, 0.3286, 0.9983], ["Si", 0.8333, 0.6647, 0.9999], ["Si", 0.8365, 0.1673, 0.9996], ["C", 0.1667, 0.6687, 0.0141], ["C", 0.3343, 0.0019, 0.014], ["C", 0.1669, 0.1681, 0.0133], ["C", 0.3336, 0.5009, 0.0123], ["C", 0.5006, 0.8344, 0.0123], ["C", 0.499, 0.3349, 0.0128], ["C", 0.6674, 0.6671, 0.0138], ["C", 0.834, 0.9998, 0.0129], ["C", 0.6668, 0.1652, 0.0122], ["C", 0.831, 0.4962, 0.0123], ["C", 1.0, 0.8346, 0.0127], ["C", 0.9999, 0.3337, 0.0143], ["Si", 0.1666, 0.6671, 0.054], ["Si", 0.3338, 0.0005, 0.0538], ["Si", 0.1666, 0.167, 0.0536], ["Si", 0.3335, 0.5, 0.0533], ["Si", 0.5002, 0.8337, 0.0534], ["Si", 0.5001, 0.334, 0.0532], ["Si", 0.6668, 0.6666, 0.0535], ["Si", 0.8336, 0.9996, 0.0533], ["Si", 0.6666, 0.1663, 0.0531], ["Si", 0.8322, 0.4986, 0.0531], ["Si", 0.9997, 0.8338, 0.0533], ["Si", 0.9997, 0.3331, 0.0539], ["C", 0.1667, 0.5, 0.0669], ["C", 0.3333, 0.8333, 0.0669], ["C", 0.1667, 1.0, 0.0669], ["C", 0.3333, 0.3333, 0.0669], ["C", 0.5, 0.6667, 0.0669], ["C", 0.5, 0.1667, 0.0669], ["C", 0.6667, 0.5, 0.0669], ["C", 0.8333, 0.8333, 0.0669], ["C", 0.6667, 1.0, 0.0669], ["C", 0.8333, 0.3333, 0.0669], ["C", 0.0, 0.6667, 0.0669], ["C", 0.0, 0.1667, 0.0669], ["Si", 0.1667, 0.5, 0.1072], ["Si", 0.3333, 0.8333, 0.1072], ["Si", 0.1667, 1.0, 0.1072], ["Si", 0.3333, 0.3333, 0.1072], ["Si", 0.5, 0.6667, 0.1072], ["Si", 0.5, 0.1667, 0.1072], ["Si", 0.6667, 0.5, 0.1072], ["Si", 0.8333, 0.8333, 0.1072], ["Si", 0.6667, 1.0, 0.1072], ["Si", 0.8333, 0.3333, 0.1072], ["Si", 0.0, 0.6667, 0.1072], ["Si", 0.0, 0.1667, 0.1072], ["C", 0.1667, 0.6667, 0.1207], ["C", 0.3333, 0.0, 0.1207], ["C", 0.1667, 0.1667, 0.1207], ["C", 0.3333, 0.5, 0.1207], ["C", 0.5, 0.8333, 0.1207], ["C", 0.5, 0.3333, 0.1207], ["C", 0.6667, 0.6667, 0.1207], ["C", 0.8333, 0.0, 0.1207], ["C", 0.6667, 0.1667, 0.1207], ["C", 0.8333, 0.5, 0.1207], ["C", 0.0, 0.8333, 0.1207], ["C", 0.0, 0.3333, 0.1207], ["Si", 0.1667, 0.6667, 0.1609], ["Si", 0.3333, 0.0, 0.1609], ["Si", 0.1667, 0.1667, 0.1609], ["Si", 0.3333, 0.5, 0.1609], ["Si", 0.5, 0.8333, 0.1609], ["Si", 0.5, 0.3333, 0.1609], ["Si", 0.6667, 0.6667, 0.1609], ["Si", 0.8333, 0.0, 0.1609], ["Si", 0.6667, 0.1667, 0.1609], ["Si", 0.8333, 0.5, 0.1609], ["Si", 0.0, 0.8333, 0.1609], ["Si", 0.0, 0.3333, 0.1609], ["C", 1.0, 0.5, 0.1741], ["C", 0.1667, 0.8333, 0.1741], ["C", 0.0, 0.0, 0.1741], ["C", 0.1667, 0.3333, 0.1741], ["C", 0.3333, 0.6667, 0.1741], ["C", 0.3333, 0.1667, 0.1741], ["C", 0.5, 0.5, 0.1741], ["C", 0.6667, 0.8333, 0.1741], ["C", 0.5, 1.0, 0.1741], ["C", 0.6667, 0.3333, 0.1741], ["C", 0.8333, 0.6667, 0.1741], ["C", 0.8333, 0.1667, 0.1741], ["Si", 1.0, 0.5, 0.2145], ["Si", 0.1667, 0.8333, 0.2145], ["Si", 0.0, 0.0, 0.2145], ["Si", 0.1667, 0.3333, 0.2145], ["Si", 0.3333, 0.6667, 0.2145], ["Si", 0.3333, 0.1667, 0.2145], ["Si", 0.5, 0.5, 0.2145], ["Si", 0.6667, 0.8333, 0.2145], ["Si", 0.5, 1.0, 0.2145], ["Si", 0.6667, 0.3333, 0.2145], ["Si", 0.8333, 0.6667, 0.2145], ["Si", 0.8333, 0.1667, 0.2145], ["C", 0.1667, 0.6667, 0.2279], ["C", 0.3333, 0.0, 0.2279], ["C", 0.1667, 0.1667, 0.2279], ["C", 0.3333, 0.5, 0.2279], ["C", 0.5, 0.8333, 0.2279], ["C", 0.5, 0.3333, 0.2279], ["C", 0.6667, 0.6667, 0.2279], ["C", 0.8333, 0.0, 0.2279], ["C", 0.6667, 0.1667, 0.2279], ["C", 0.8333, 0.5, 0.2279], ["C", 0.0, 0.8333, 0.2279], ["C", 0.0, 0.3333, 0.2279], ["H", 0.1667, 0.6667, 0.2507], ["H", 0.3333, 0.0, 0.2507], ["H", 0.1667, 0.1667, 0.2507], ["H", 0.3333, 0.5, 0.2507], ["H", 0.5, 0.8333, 0.2507], ["H", 0.5, 0.3333, 0.2507], ["H", 0.6667, 0.6667, 0.2507], ["H", 0.8333, 0.0, 0.2507], ["H", 0.6667, 0.1667, 0.2507], ["H", 0.8333, 0.5, 0.2507], ["H", 0.0, 0.8333, 0.2507], ["H", 0.0, 0.3333, 0.2507], ["O", 0.3456, 0.6922, 0.618], ["Ba", 0.6475, 0.9472, 0.9122], ["O", 0.8037, 0.1338, 0.6192], ["Al", 0.4491, 0.4803, 0.6606], ["O", 0.546, 0.0055, 0.7451], ["Al", 0.1655, 0.3853, 0.6559], ["O", 0.1279, 0.1594, 0.9191], ["O", 0.0279, 0.3222, 0.6804], ["O", 0.8567, 0.1709, 0.9652], ["O", 0.7276, 0.7094, 0.9152], ["O", 0.2727, 0.2978, 0.6638], ["O", 0.0942, 0.9778, 0.7621], ["Al", 0.6925, 0.0404, 0.7225], ["O", 0.2532, 0.9488, 0.8622], ["O", 0.5948, 0.6484, 0.6737], ["O", 0.3154, 0.8154, 0.9129], ["Al", 0.6357, 0.572, 0.8173], ["Al", 0.6475, 0.9736, 0.6294], ["O", 0.4029, 0.3139, 0.7675], ["O", 0.9844, 0.6941, 0.67], ["O", 0.3168, 0.6702, 0.9647], ["Ba", 0.1351, 0.1953, 0.7318], ["O", 0.5664, 0.8946, 0.6612], ["O", 0.615, 0.965, 0.8567], ["O", 0.2598, 0.4964, 0.7628], ["Ba", 0.6123, 0.3534, 0.7215], ["O", 0.9161, 0.9476, 0.8201], ["O", 0.278, 0.8437, 0.7726], ["Al", 0.2354, 0.9122, 0.8983], ["O", 0.141, 0.481, 0.9142], ["O", 0.472, 0.1161, 0.7988], ["O", 0.2958, 0.8084, 0.6736], ["O", 0.6646, 0.331, 0.6173], ["Ba", 0.3547, 0.7278, 0.7257], ["Ba", 0.8446, 0.143, 0.8251], ["Al", 0.6554, 0.4704, 0.6337], ["O", 0.3299, 0.1576, 0.9653], ["O", 0.5183, 0.5222, 0.964], ["O", 0.8214, 0.6366, 0.6204], ["Ba", 0.3054, 0.4841, 0.8775], ["O", 0.6073, 0.1792, 0.9127], ["Al", 0.8877, 0.2959, 0.7029], ["Ba", 0.1419, 0.7235, 0.8322], ["O", 0.6701, 0.8219, 0.9647], ["O", 0.9033, 0.7215, 0.8664], ["O", 0.998, 0.5088, 0.6193], ["O", 0.5115, 0.4978, 0.6203], ["Al", 0.8652, 0.5299, 0.7841], ["O", 0.9944, 0.4783, 0.796], ["Al", 0.6806, 0.6712, 0.9506], ["Ba", 0.1843, 0.1228, 0.8135], ["Al", 0.1557, 0.8419, 0.6799], ["O", 0.897, 0.4597, 0.7138], ["O", 0.0209, 0.0268, 0.9641], ["Ba", 0.8469, 0.3945, 0.9234], ["Ba", 0.5117, 0.1428, 0.8602], ["O", 0.966, 0.664, 0.7577], ["O", 0.1798, 0.8455, 0.9659], ["Al", 0.5324, 0.8113, 0.8338], ["O", 0.6997, 0.382, 0.7738], ["O", 0.4867, 0.5505, 0.7285], ["O", 0.1548, 0.3328, 0.6199], ["O", 0.6345, 0.3019, 0.964], ["Al", 0.8415, 0.8264, 0.8479], ["O", 0.3314, 0.0706, 0.9194], ["O", 0.1232, 0.8015, 0.7173], ["O", 0.9043, 0.1716, 0.9121], ["O", 0.881, 0.167, 0.7297], ["O", 0.0283, 0.0245, 0.6207], ["Al", 0.4923, 0.1578, 0.9421], ["O", 0.8188, 0.6253, 0.8087], ["Al", 0.0023, 0.1762, 0.9444], ["Ba", 0.8411, 0.8621, 0.6604], ["O", 0.7902, 0.6694, 0.7165], ["Al", 0.173, 0.0438, 0.9396], ["Al", 0.1018, 0.4142, 0.7823], ["O", 0.5695, 0.4006, 0.6661], ["Al", 0.3902, 0.7417, 0.6532], ["O", 0.0906, 0.237, 0.8587], ["Al", 0.4268, 0.4915, 0.7634], ["Al", 0.8981, 0.7999, 0.8991], ["Al", 0.6352, 0.6834, 0.7096], ["Al", 0.9384, 0.6398, 0.7173], ["O", 0.1384, 0.8129, 0.619], ["O", 0.5343, 0.3827, 0.8243], ["O", 0.8901, 0.9465, 0.8801], ["Al", 0.3172, 0.8288, 0.9491], ["O", 0.3322, 0.1624, 0.6185], ["O", 0.1536, 0.3389, 0.9649], ["O", 0.3527, 0.6794, 0.8416], ["O", 0.5077, 0.9976, 0.6155], ["O", 0.477, 0.9903, 0.9633], ["Ba", 0.4868, 0.1169, 0.6592], ["Al", 0.1691, 0.5023, 0.9495], ["Al", 0.0132, 0.1339, 0.889], ["O", 0.0539, 0.2393, 0.7878], ["O", 0.1741, 0.0094, 0.6704], ["Al", 0.9969, 0.6565, 0.6341], ["O", 0.021, 0.5035, 0.9663], ["O", 0.6486, 0.7189, 0.8395], ["Al", 0.1297, 0.8399, 0.7553], ["O", 0.3231, 0.5556, 0.6651], ["O", 0.6976, 0.1718, 0.6968], ["O", 0.6733, 0.8623, 0.7187], ["O", 0.5604, 0.6023, 0.7868], ["O", 0.069, 0.8765, 0.9157], ["Al", 0.5295, 0.2976, 0.7909], ["Ba", 0.8045, 0.8375, 0.771], ["Al", 0.4691, 0.9697, 0.7799], ["O", 0.6777, 0.8367, 0.6162], ["O", 0.8244, 0.6592, 0.9656], ["O", 0.5601, 0.8978, 0.7999], ["Al", 0.1926, 0.1311, 0.6419]]}, "definitions": "The barrier for holes is the channel's valence edge less the insulator's, and that for electrons is the insulator's conduction edge less the channel's. By our own rule, the glass's valence edge passes over one filled level for every 20 anions, which in oxides usually puts it 0.2 to 0.7 eV under the highest, and with nitrogen can put it further. Its conduction edge passes over up to as many empty levels that are spread over fewer than ten atoms.", "run_times": ["r²SCAN and HSE06 on the channel's crystal (8 atoms): 8 s on 16 vCPUs (Intel Xeon).", "melt, quench and vibrations of the glass with PET-MAD, 6 runs (113 atoms): 2,068 to 2,404 s each on 4 vCPUs (AMD EPYC).", "r²SCAN relaxation of the glass in the DFT code, 6 runs (113 atoms): 82 to 566 s each on 16 vCPUs (AMD EPYC, Intel Xeon).", "levels of the glass in the DFT code, once with HSE06 and twice with dielectric-dependent PBE0, 6 runs (113 atoms): 191 to 812 s each on 16 vCPUs (AMD EPYC, Intel Xeon).", "melt and quench of the insulator on the channel with PET-MAD, 10 runs (281 atoms): 620 to 1,746 s each on 16 vCPUs (AMD EPYC, Intel Xeon).", "r²SCAN relaxation of the stack in the DFT code, 10 runs (377 atoms): 196 to 502 s each on 16 vCPUs (Intel Xeon)."]}